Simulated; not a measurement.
{"formula": "CuNiCrO4", "space_group": "Imma", "property": "relaxed structure and formation energy", "method": {"name": "r²SCAN+U (U = 2.4 eV on Ni and 1 eV on Cr)", "program": "dft", "known_error": "On oxides and halides with a U in our tests, it missed measured formation enthalpies by 0.03 eV per atom and volumes by 1% on average. Its competing phases and elements may have used any of our builds. Put on one zero, their energies agreed within 0.13 meV per atom in nine of ten, but about one magnetic run in fifty ended in another state."}, "notes": ["A learned potential took the relaxation's first steps, and DFT finished it. No distortion of lower symmetry was looked for, except any that an order of spins or orbitals brings, so the crystal may be unstable against one.", "The hull is built from a list of measured and predicted phases of these elements, in the same method. Most of those were relaxed by a learned potential and then loosely by DFT, which in a few left the potential's cell as it was.", "The energies of the metals with a U, and of O₂, F₂ and Cl₂, each have a shift that is fitted to measured formation enthalpies.", "The states at the Fermi level are averaged over about 0.1 eV.", "A label such as O1 counts that element's sites, in the structure's order.", "The formation energy is relative to fcc Cu, Ni's fitted energy, Cr's fitted energy and O₂'s fitted energy.", "Our list of phases has no other structure of this formula, so none was compared.", "r²SCAN binds monovalent Cu in oxides too weakly against divalent Cu and the metal, by about 0.1 eV for each Cu atom in our test against measurement. So it makes Cu₂O unstable against CuO and Cu, though the real one is stable.", "r²SCAN+U can choose the wrong magnetic order, or give one to a crystal that really has none."], "caution": "Some of these results are doubtful; see the notes after them.", "values": {"formation_energy_eV_per_atom": -1.462, "energy_above_hull_meV_per_atom": 27, "band_gap_eV": 0.0, "states_at_fermi_level_per_eV_per_atom": 0.25, "unenhanced_sommerfeld_coefficient_mJ_per_K2_per_mol_of_atoms": 0.6, "density_g_per_cm3": 5.66, "volume_Å3_per_atom": 9.98, "magnetic_order": "ferrimagnetic", "kind_of_order_is_decided_in_this_method": true, "net_moment_μB_per_formula_unit": 3.0, "dimensions_of_bonding": 3, "is_polar": false, "nearest_neighbours_Å": {"Cu–O": 1.93, "Cr–O": 1.94, "Ni–O": 1.98}, "neighbours": {"Cu": "4 O (2 at 1.93 and 2 at 1.94 Å) [CuO₄ tetrahedron, angles 107 to 118°]", "Ni": "6 O (4 at 1.98 and 2 at 2.05 Å) [NiO₆ octahedron, angles 83 to 97°]", "Cr": "6 O (2 at 1.94 and 4 at 1.96 Å) [CrO₆ octahedron, angles 84 to 96°]", "O1": "1 Cu at 1.93 Å, 2 Cr at 1.96 Å and 1 Ni at 2.05 Å", "O2": "1 Cu at 1.94 Å, 1 Cr at 1.94 Å and 2 Ni at 1.98 Å"}, "shortest_distances_of_other_pairs_Å": {"Ni–Cr": 2.9, "Cr–Cr": 2.91, "Ni–Ni": 2.96, "Cu–Ni": 3.37, "Cu–Cr": 3.38, "Cu–Cu": 3.54}, "lowest_mixture_of_other_formulas": [{"formula": "CuO", "space_group": "C2/c", "share_of_atoms": 0.286, "formation_energy_eV_per_atom": -0.845, "structure_is_from": "the Materials Project"}, {"formula": "NiCrO4", "space_group": "Cmcm", "share_of_atoms": 0.286, "formation_energy_eV_per_atom": -1.564, "structure_is_from": "the Materials Project"}, {"formula": "Cr2O3", "space_group": "R-3c", "share_of_atoms": 0.238, "formation_energy_eV_per_atom": -2.375, "structure_is_from": "the Materials Project"}, {"formula": "NiO", "space_group": "Fm-3m", "share_of_atoms": 0.191, "formation_energy_eV_per_atom": -1.234, "structure_is_from": "the Materials Project"}], "energy_above_that_mixture_meV_per_atom": 27}, "structure": {"cell": {"a": 5.825, "b": 5.915, "c": 8.108}, "sites": [["Cu", "4e", 0, 0.25, 0.6261], ["Ni", "4a", 0, 0, 0], ["Cr", "4c", 0.25, 0.25, 0.25], ["O", "8h", 0, 0.0292, 0.2518], ["O", "8i", 0.2267, 0.25, 0.0109]], "relaxed_in": "r²SCAN+U (U = 2.4 eV on Ni and 1 eV on Cr)", "before_relaxation": {"source": "a calculated one from the Alexandria database", "space_group": "Imma", "cell": {"a": 5.916, "b": 5.933, "c": 8.305}, "sites": [["Cu", "4e", 0, 0.25, 0.6235], ["Ni", "4a", 0, 0, 0], ["Cr", "4c", 0.25, 0.25, 0.25], ["O", "8h", 0, 0.0251, 0.2475], ["O", "8i", 0.2291, 0.25, 0.0115]]}}, "notes_on_the_results": {"notes": ["Through its 4 O, Cu shares corners with 6 Ni and 6 Cr. Through its 6 O, Ni shares edges with 2 Ni and 4 Cr, and corners with 6 Cu. Through its 6 O, Cr shares edges with 4 Ni and 2 Cr, and corners with 6 Cu.", "Occupations of the d shells' natural orbitals, out of 1 for each spin, with U = 1 eV on Cr and 2.4 eV on Ni: Ni, majority 1.00 × 2, 0.99, 0.96, 0.89 and minority 1.00 × 2, 0.99, 0.21, 0.19; Cr, majority 0.97, 0.89, 0.87, 0.36, 0.34 and minority 0.27 × 2, 0.11, 0.10 × 2.", "The electrons with a U may settle in several states, and this is the lowest that a search found in this cell.", "It has no gap, as the valence and conduction bands overlap, by at least 0.50 eV.", "The crystal comes out as a metal with its U, which suits insulators: a U favours moments, and an order of charges or orbitals that would open a gap can be missed."]}, "run_times": {"relaxation_and_ground_state": ["The learned potential PET-OMat, first guess at the structure, which DFT may not use (14 atoms): 7 s on 4 vCPUs (AMD EPYC).", "r²SCAN+U single point (14 atoms, 4×4×4 k-mesh, spin-polarised): 71 s on 4 vCPUs (Intel Xeon).", "r²SCAN+U single point, 3 runs (spin-polarised, light settings): from 28 s (28 atoms, 96 k-points) to 1.9 min (14 atoms, 192 k-points) on 16 vCPUs (AMD EPYC), summing to 2.9 min.", "r²SCAN+U search for the lowest filling of the orbitals, 2 runs (14 atoms, 16 k-points, spin-polarised, light settings): 18 to 35 s each on 4 vCPUs (Intel Xeon).", "r²SCAN+U single point, 16 runs (14 atoms): from 11 s (48 k-points, spin-polarised, light settings) to 30 s (192 k-points, spin-polarised, light settings) on 4 vCPUs (Intel Xeon), summing to 5.1 min.", "r²SCAN+U single point, 6 runs (spin-polarised): from 16 s (14 atoms, 192 k-points, light settings) to 32 s (14 atoms, 600 k-points) on 16 vCPUs, summing to 2.3 min.", "r²SCAN+U relaxation, 2 runs (14 atoms, 300 k-points, spin-polarised): 23 s (7 steps) and 35 s (10 steps) on 16 vCPUs (AMD EPYC).", "r²SCAN+U single point with band energies, 6 runs (14 atoms, 600 k-points, spin-polarised): from 15 s (bands at 4 k-points) to 48 s (bands at 436 k-points) on 16 vCPUs, summing to 2.8 min.", "Together these used 2.9 vCPU-hours."]}}